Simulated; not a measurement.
{"formula": "C5HN7", "space_group": "P2_1/c", "property": "orbital make-up of the electronic states", "method": {"name": "r²SCAN+rVV10, with Löwdin's projections of the states", "program": "our DFT code", "known_error": "In our tests on 61 crystals, our DFT code and VASP agreed within 0.05 eV on a centre and 1 point on a share nine times in ten, but another choice of orbitals often changes a share by 10 to 60% of itself, and typically moves a centre by 0.1 eV, or by 0.3 for an early metal's d and 0.7 for a metal's p."}, "notes": ["Our DFT code projects the states on free atoms' orbitals, made orthogonal by Löwdin's method, and our own script averages over energy, so counts and shares are approximate.", "A shell's centre is the mean energy of the middle 80% of its filled states, over all its element's atoms, and its marks are the means around their 10% and 90% points. Its count includes its share of the bonds, so a formally empty shell has one too.", "Energies are from the valence-band top, and states are counted down to −12 eV. A shell may have gaps between its marks, so its centre is a mean and needn't be a level. Weight in a distant band can pull a mark far out, and the centre too.", "The shares of the highest filled and the lowest empty state are means over any states that are degenerate with them. Those within 0.3 eV can differ, since a flatter band nearby can outweigh that state.", "The rest of the states lies in shells that aren't named, such as most elements' outer s, or in no orbital, as between the atoms.", "The remaining notes are on the crystal's structure and ground state.", "In a crystal of molecules, the gap in r²SCAN+rVV10 was typically 35 to 45% narrower than by G₀W₀ in our tests."], "caution": "Some of these results are doubtful; see the notes after them.", "structure": {"cell": {"a": 7.218, "b": 12.68, "c": 9.223, "beta": 127.82}, "sites": [["C", "4e", 0.015, 0.244, 0.5029], ["C", "4e", 0.0144, 0.5772, 0.1615], ["C", "4e", 0.0764, 0.6796, 0.1494], ["C", "4e", 0.2026, 0.22, 0.6863], ["C", "4e", 0.263, 0.6704, 0.7269], ["H", "4e", 0.3751, 0.7128, 0.4292], ["N", "4e", 0.04, 0.5082, 0.8356], ["N", "4e", 0.1032, 0.6625, 0.547], ["N", "4e", 0.2538, 0.7372, 0.2952], ["N", "4e", 0.3575, 0.2008, 0.8368], ["N", "4e", 0.4317, 0.5157, 0.7734], ["N", "4e", 0.4331, 0.5982, 0.8455], ["N", "4e", 0.4527, 0.0623, 0.2271]], "relaxed_in": "r²SCAN+rVV10", "starting_structure": "a measured one from the Crystallography Open Database"}, "values": {"filled_shells": {"C 2p": {"electrons_per_atom": 2.1, "centre_eV": -5.17, "lower_mark_eV": -9.1, "upper_mark_eV": -1.5}, "H 1s": {"electrons_per_atom": 0.5, "centre_eV": -8.97, "lower_mark_eV": -10.7, "upper_mark_eV": -6.7}, "N 2p": {"electrons_per_atom": 3.2, "centre_eV": -4.54, "lower_mark_eV": -8.3, "upper_mark_eV": -1.6}}, "shares_within_0.3_eV_of_the_valence_band_top_percent": {"N 2p": 59, "C 2p": 40, "the rest": 1}, "shares_within_0.3_eV_of_the_conduction_band_bottom_percent": {"N 2p": 49, "C 2p": 47, "the rest": 4}, "shares_of_the_highest_filled_state_percent": {"N 2p": 56, "C 2p": 43, "the rest": 1}, "shares_of_the_lowest_empty_state_percent": {"N 2p": 50, "C 2p": 46, "the rest": 4}}, "ground_state": {"method": "r²SCAN+rVV10", "program": "our DFT code", "energy_above_hull_meV_per_atom": 446, "magnetic_order": "none"}, "notes_on_the_results": {"notes": ["What a shell has below the lowest energy that is counted, as in the 2s bands of N, O and F, is left out, so its count can be short. That limit may run through a band here, so the marks and centres of H 1s may depend on it."]}, "run_times": {"this_property": ["Our DFT code, r²SCAN+rVV10 single point with density of states (52 atoms, 48 k-points, 320-point k-mesh for the density of states): 68 s on 16 vCPUs (AMD EPYC)."]}}